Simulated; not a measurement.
{"material": "amorphous Ge₂₃Se₇₇", "family": "selector and phase-change alloys", "design": {"base": "Se", "second": "Ge", "second_percent": 23, "third": null, "third_percent": 0, "fourth": null, "fourth_percent": 0}, "nominal_atomic_percent": {"Ge": 23.0, "Se": 77.0}, "method": "One cell of this glass, which learned potentials quenched from the melt and DFT then relaxed. One cell's values scatter about the glass's. The melts were cooled under a load, which was chosen to bring six trial glasses near their measured densities. So fast a quench leaves more disorder than a real glass has, and the composition may really crystallise or unmix. VASP then calculated the cells in r²SCAN+rVV10 at one k-point, without spin. A cell counts as relaxed if no force is over 0.15 eV/Å. A learned potential proposes how the ions follow a strain or a field, and directions in which it slides are pinned. That can leave one cell's modulus a fifth too high. The moduli are Voigt's averages, an upper bound. Neighbours are counted within 0.4 Å of the sum of their covalent radii but not across four-membered rings, and their means are over the atoms. The mean bond length averages each kind of bond's median. The formation energy is from the elements' crystals and molecules, whose runs had their own cutoff and k-meshes, with no correction. The electrons' responses are plain r²SCAN's. The spectrum is of independent electrons on a finer mesh, with the empty bands raised by HSE06's shift. Tauc's line is fitted where α is 100,000 to 400,000 per cm. The index is at 1550 nm, from that spectrum alone. The index leaves out the defects' absorption, below the Tauc gap or under 0.25 eV in r²SCAN. A nearly gapless cell's index can be a fifth from the others'.", "check_against_measurements": {"summary": "Against measurements on chalcogenide films and glasses, this method's mean error, and its root-mean-square error in a change, were: density 3% low and 4% (32 cases, and 1 with no value); Young's modulus 14% low and 20% (32 cases); index 7% high and 11% (18 cases); dielectric constant κ 4% high and 24% (8 cases, and 2 with no value); Tauc gap 22% low and 29% (27 cases). Over amorphous materials of all sorts, they were 1% high and 2% for 50 bond lengths, and 1% high and 13% for 53 coordination numbers. Between like materials the Tauc gap did no better than predicting no change. There were too few cases to judge dielectric constant κ. No formation energy or thermal conductivity was compared.", "properties": {"density": {"bar": "met", "least_change_taken_as_resolved": "10%"}, "Young's modulus": {"bar": "missed, with an error in a change of 20%, against a bar of 13% and 44% for predicting no change", "least_change_taken_as_resolved": "22%"}, "refractive index": {"bar": "missed, with an error in a change of 11%, against a bar of 3.5% and 22% for predicting no change", "least_change_taken_as_resolved": "13%"}, "mean bond length": {"bar": "missed, with an error in a change of 2.7% among films, against a bar of 2% and 22% for predicting no change", "least_change_taken_as_resolved": "4%"}, "mean coordination number": {"bar": "missed, with an error in a change of 13% (15% among films), against a bar of 10% and 69% for predicting no change", "least_change_taken_as_resolved": "17%"}}, "failed": {"Tauc gap, between like materials": "an error in a change of 29%, against a bar of 9% and 24% for predicting no change"}}, "atoms_in_the_cell": {"Ge": 23, "Se": 77}, "density_g_per_cm3": 4.09, "youngs_modulus_gpa": 10.873, "mean_coordination": 2.46, "mean_bond_length_angstrom": 2.373, "formation_energy_ev_per_atom": -0.127, "bulk_modulus_gpa": 10.845, "shear_modulus_gpa": 4.078, "failures": [], "structure_from_the_learned_potential": {"cubic_cell_side_angstrom": 14.706, "positions_angstrom": {"Ge": [[13.738, 13.661, 5.905], [7.061, 14.225, 4.552], [6.702, 1.584, 1.789], [0.727, 2.163, 13.778], [3.768, 9.208, 9.1], [4.868, 1.703, 8.528], [12.966, 7.686, 5.738], [0.873, 7.068, 4.289], [10.542, 5.345, 3.835], [9.623, 10.51, 13.34], [11.628, 14.504, 8.509], [5.994, 12.731, 1.558], [13.097, 13.79, 14.522], [11.391, 12.34, 11.601], [4.132, 6.787, 3.073], [6.396, 8.006, 8.19], [3.565, 10.816, 14.635], [2.232, 10.775, 11.896], [10.678, 3.087, 9.399], [0.316, 8.163, 10.278], [3.35, 2.643, 11.522], [7.361, 4.517, 8.535], [11.515, 11.816, 1.525]], "Se": [[3.098, 13.48, 8.095], [1.476, 1.196, 11.752], [2.35, 12.518, 13.482], [2.641, 3.108, 0.184], [6.067, 7.975, 2.382], [5.344, 7.906, 10.323], [3.798, 12.865, 2.564], [12.636, 8.934, 7.771], [9.694, 0.917, 9.19], [11.472, 14.228, 6.184], [9.773, 10.287, 1.011], [3.045, 7.714, 4.964], [8.414, 4.081, 14.701], [8.631, 8.76, 8.208], [11.695, 10.095, 12.28], [8.035, 8.836, 12.733], [13.713, 3.823, 13.313], [9.5, 7.088, 13.21], [6.942, 4.845, 10.847], [4.714, 4.489, 3.564], [4.99, 9.582, 7.113], [6.188, 5.938, 7.078], [2.674, 7.113, 1.224], [10.706, 7.356, 5.083], [8.177, 2.951, 11.457], [11.574, 5.17, 1.664], [6.467, 13.439, 6.722], [5.938, 11.016, 14.637], [1.554, 2.658, 3.395], [3.119, 8.977, 13.184], [0.382, 0.854, 6.209], [14.178, 8.977, 4.167], [13.442, 3.899, 2.378], [14.557, 11.969, 7.379], [13.609, 0.968, 9.173], [10.436, 3.63, 11.691], [2.933, 3.85, 4.912], [1.805, 8.084, 8.412], [11.351, 3.532, 5.199], [12.886, 3.09, 8.473], [3.457, 3.446, 9.313], [0.966, 5.836, 2.232], [9.69, 4.775, 8.033], [13.885, 12.915, 3.662], [3.817, 0.632, 6.707], [6.541, 14.568, 0.178], [5.304, 0.886, 3.597], [5.354, 1.473, 12.024], [8.847, 6.306, 0.662], [3.246, 4.442, 13.048], [1.594, 0.466, 4.203], [12.979, 14.024, 12.181], [6.177, 3.529, 0.449], [7.468, 7.416, 4.145], [14.39, 5.803, 5.91], [9.19, 12.676, 12.45], [3.701, 11.335, 10.147], [8.152, 5.173, 3.667], [2.999, 10.653, 2.211], [0.054, 10.405, 11.052], [11.922, 11.556, 3.841], [13.64, 11.582, 0.468], [8.77, 1.145, 4.822], [12.95, 7.317, 9.437], [8.138, 10.908, 9.044], [12.294, 2.195, 3.514], [0.921, 6.741, 12.08], [5.188, 0.007, 10.195], [11.657, 12.26, 9.242], [11.047, 14.069, 0.96], [0.028, 0.589, 0.699], [7.711, 12.404, 3.166], [2.049, 12.069, 6.553], [14.489, 4.76, 11.331], [8.927, 1.996, 2.618], [6.89, 2.413, 7.565], [8.604, 12.436, 7.352]]}}, "structure_relaxed_by_dft": {"cubic_cell_side_angstrom": 14.654, "positions_angstrom": {"Ge": [[13.702, 13.59, 5.886], [6.971, 14.17, 4.578], [6.668, 1.541, 1.811], [0.821, 2.153, 13.789], [3.7, 9.246, 8.964], [4.861, 1.731, 8.533], [12.898, 7.63, 5.696], [0.854, 7.036, 4.236], [10.421, 5.32, 3.8], [9.509, 10.496, 13.298], [11.647, 14.458, 8.536], [5.918, 12.618, 1.636], [13.09, 13.745, 14.493], [11.356, 12.289, 11.587], [4.154, 6.792, 3.072], [6.34, 7.981, 8.103], [3.551, 10.688, 14.582], [2.174, 10.642, 11.859], [10.68, 3.116, 9.328], [0.351, 8.014, 10.109], [3.458, 2.67, 11.565], [7.33, 4.533, 8.499], [11.443, 11.765, 1.523]], "Se": [[3.053, 13.491, 8.09], [1.595, 1.194, 11.769], [2.323, 12.4, 13.446], [2.729, 3.072, 0.29], [6.038, 8.113, 2.462], [5.218, 7.878, 10.21], [3.68, 12.744, 2.541], [12.517, 8.865, 7.736], [9.695, 0.942, 9.19], [11.436, 14.147, 6.213], [9.683, 10.24, 1.026], [3.017, 7.678, 4.943], [8.48, 4.064, 0.157], [8.579, 8.729, 8.145], [11.591, 10.029, 12.281], [7.911, 8.861, 12.577], [13.823, 3.873, 13.33], [9.306, 7.066, 13.077], [6.955, 4.947, 10.808], [4.788, 4.509, 3.552], [4.994, 9.611, 7.021], [6.122, 5.89, 7.012], [2.71, 7.095, 1.209], [10.628, 7.311, 5.083], [8.237, 3.083, 11.453], [11.446, 5.128, 1.635], [6.386, 13.53, 6.794], [5.927, 10.925, 14.632], [1.493, 2.739, 3.398], [3.163, 8.864, 13.102], [0.451, 0.81, 6.214], [14.091, 8.929, 4.099], [13.358, 3.926, 2.382], [14.574, 11.874, 7.318], [13.607, 1.017, 9.19], [10.506, 3.746, 11.615], [2.975, 3.879, 4.882], [1.722, 8.223, 8.178], [11.239, 3.548, 5.206], [12.843, 3.047, 8.291], [3.536, 3.524, 9.359], [0.944, 5.836, 2.156], [9.66, 4.818, 7.992], [13.848, 12.87, 3.629], [3.743, 0.711, 6.71], [6.496, 14.434, 0.242], [5.223, 0.868, 3.609], [5.451, 1.451, 11.997], [8.627, 6.354, 0.611], [3.303, 4.452, 13.12], [1.587, 0.525, 4.151], [12.989, 13.946, 12.144], [6.224, 3.363, 0.27], [7.433, 7.483, 4.206], [14.351, 5.77, 5.895], [9.146, 12.682, 12.401], [3.612, 11.315, 10.116], [8.01, 5.225, 3.7], [2.972, 10.489, 2.206], [14.65, 10.176, 11.095], [11.847, 11.553, 3.853], [13.57, 11.508, 0.47], [8.748, 1.057, 4.8], [12.887, 7.205, 9.345], [8.112, 10.881, 8.996], [12.29, 2.226, 3.567], [1.281, 6.4, 11.608], [5.109, 14.653, 10.169], [11.657, 12.204, 9.244], [11.011, 14.029, 0.941], [0.089, 0.568, 0.751], [7.592, 12.266, 3.286], [2.104, 12.032, 6.494], [14.432, 4.578, 11.192], [8.865, 2.041, 2.642], [6.917, 2.393, 7.605], [8.513, 12.463, 7.338]]}}, "run_times": ["melt and quench on a learned NEP in LAMMPS, and an anneal on PET-MAD-S 1.6, 6 runs (100 atoms): 791 to 1,201 s each on 4 vCPUs (AMD EPYC).", "r²SCAN+rVV10 relaxation in VASP, 6 runs (100 atoms): 435 to 1,938 s each on 16 vCPUs (AMD EPYC, Intel Xeon).", "r²SCAN response to a field in VASP, 4 runs (100 atoms): 1,221 to 2,270 s each on 16 vCPUs (AMD EPYC, Intel Xeon).", "r²SCAN+rVV10 force constants in VASP, 4 runs (100 atoms): 515 to 1,366 s each on 16 vCPUs (AMD EPYC, Intel Xeon).", "r²SCAN+rVV10 elastic constants in VASP, 6 runs (100 atoms): 712 to 1,521 s each on 16 vCPUs (AMD EPYC).", "HSE06 levels in VASP, 4 runs (100 atoms): 158 to 204 s each on 16 vCPUs (AMD EPYC, Intel Xeon).", "r²SCAN optical spectrum in VASP, 4 runs (100 atoms): 534 to 703 s each on 16 vCPUs (AMD EPYC)."]}